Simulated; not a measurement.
{"film": "amorphous In–Ga–Zn oxide (In:Ga:Zn = 1:4:1)", "defect": "an oxygen vacancy", "method": "Plane-wave PAW DFT in VASP 6.6.1, with the potentials In_d, Ga_d_GW, Zn, O and H, at 450 eV, in a periodic amorphous cell of about 72 metal atoms, made self-consistent at the one k-point (¼, ¼, ¼). Each run begins with a rough one in PBEsol, which in a charged cell gives a BRMIX warning, as it starts from neutral atoms. Every run is a single point at a structure that r²SCAN relaxed in our DFT code, in a cell that a learned potential had quenched. A defect's structure is a minimum from a search about one site. It needn't be the lowest there, nor its charge the stable one. The cell has one defect for about 100 O, and a uniform background cancels any charge. Its O are matched to the perfect film's by the least movement, which also names any vacant site, and a distance from the defect is from the nearest of that site and its H. r²SCAN and LAK are meta-GGAs, and HSE06 is a screened hybrid. A shift is a core electron's binding energy, as XPS sees it, less its element's mean in the perfect cell. An initial-state shift has no hole, and is that of the depth of r²SCAN's 1s level, for the metals too. A shift with the hole comes from the cost in total energy of taking an electron from one atom's O 1s, In 3d, Ga 2p or Zn 2p shell and out of the cell, while the valence electrons relax, without spin, and the atoms and the other core electrons are held. That cost less the 1s level's depth is set against its mean over eight O, or two atoms of that metal, drawn at random from the perfect cell, and the difference is added to the initial-state shift. A defect's cell is aligned with the perfect one on the levels of the half of the atoms that lie furthest from the defect. The atoms described are any hydroxyl's O, the nearest metal to any H on metal and, where electrons are trapped, the nearby metal or pair of metals whose spheres gain most s electrons in r²SCAN. Beside an H, those must also match the metals that hold the electrons in our DFT code. If that leaves no O or no metal, the most changed one is added, which is that within 4 Å whose 1s level the defect moves most, up or down. In, Ga and Zn count as bonded to O within 2.65, 2.35 and 2.5 Å, and to H within 2.45, 2.2 and 2.25, and H to O within 1.3.", "film's_making": "The film is modelled by 8 cubic, periodic and stoichiometric cells of 174 atoms, with no surface and no hydrogen of their own. A learned potential cooled each from a melt, at 10 K/ps from 1,900 to 700 K, at no pressure. r²SCAN relaxed the cells to zero pressure, though a cube keeps a shear stress of about 1 GPa, and aged them: it put a vacancy (neutral, and +2) or a proton at each O, or a hydride beside each metal atom, relaxed, undid that and relaxed again, and kept any form that was over 0.04 eV lower with no O–O or metal–metal bond. A wider search can still find lower ones. A sputtered or ALD film isn't made so, and its structure may differ.", "known_errors": "An initial-state shift can have the wrong sign beside a defect: in our first 450 or so defects, r²SCAN's hole added 0.4 to 1.0 eV at a hydroxyl, and took 0.3 to 1.0 eV from a metal with trapped electrons, 0.2 ± 0.1 from a hydride's metal and 0.1 ± 0.2 from an O beside a vacancy. Beside a charged defect that was alone, with no free carriers, the shifts would be roughly 0.2 eV higher for each positive charge and lower for each negative one, which can be 100% of them, and that isn't added. The few drawn atoms leave the zero of the shifts with a hole unsure by about 0.04 eV, or 8% of a shift of 0.5 eV. In five defects' cells, a cutoff of 600 eV or four k-points moved r²SCAN's shifts by at most 0.01 eV, or 2% of their mean size. Between gases, such shifts were within about 5% of those of PySCF with all electrons, though each metal had only two or three gases. No larger cell was tried, and no second code has repeated a film.", "lab_check": "Against hydroxyls' measured O 1s shifts in eight crystalline hydroxides and oxyhydroxides, r²SCAN's were 14% (0.16 eV) off on average, mostly too small, which passes our bar of 25%. LAK's and HSE06's were 12% off. In amorphous InGaZnO₄, ZnGa₂O₄ and ZnAl₂O₄, seven separations of O 1s from a metal's line, less the same in that metal's own oxide, were 92% (0.23 eV) off in r²SCAN, which misses that bar, though the sources themselves scatter by 0.1 to 0.3 eV. The shifts of metal–metal bonds in GaSe and InSe had the right sign and were 33% too small, but are too few for a test. No shift at a vacancy or a hydride was checked.", "series": "XPS shifts: oxygen vacancies in amorphous In–Ga–Zn oxide (In:Ga:Zn = 1:4:1)", "cell": {"name": "cell 5, site 85", "atoms_with_no_defect": "In12 Ga48 Zn12 O102", "side_Å": 12.86, "film's_density_g/cm³": 5.53}, "charge": "+2", "metals_about_the_vacant_site_in_the_perfect_film": "InGa2", "atoms_within_4_Å_of_the_defect_or_described_below,_by_their_numbers_in_this_cell,_xyz_in_Å": "the vacant site: 0.00 0.00 0.00; O 113: 1.05 2.29 0.05; Ga 16: -0.38 2.21 1.23; In 2: -2.05 -1.59 0.06; O 148: -2.22 -0.01 -1.55; O 133: -0.19 1.04 2.59; Ga 18: 2.64 -0.92 -0.34; O 156: -2.21 -0.38 1.71; O 99: 1.66 -2.34 0.31; Ga 34: 1.77 1.79 -1.65; O 93: -2.06 2.26 0.42; O 78: 2.76 -0.11 1.49; Ga 39: -2.28 1.85 -1.34; O 88: -0.86 -3.01 1.01; Ga 25: 1.55 0.43 2.89; O 118: 0.57 -1.34 3.00; Ga 45: 0.73 -2.74 1.86; O 117: 1.19 0.89 -3.09; Ga 49: -1.16 -0.62 3.17; O 83: 2.17 -1.68 -2.09; O 82: 3.21 0.81 -0.98; O 87: -1.16 2.57 -2.59; Zn 64: -3.30 1.15 1.72; In 4: 0.90 -1.13 -3.71", "atoms": [{"line": "O 1s of atom 113", "is": "the most changed O within 4 Å", "neighbours_(and_how_many_O_each_metal_has)": "Ga at 1.86 Å (4 O), Ga at 1.90 Å (4 O), Ga at 2.03 Å (5 O)", "from_the_defect_Å": 2.52, "in_the_perfect_film": "Ga at 1.83 Å (5 O), Ga at 1.85 Å (5 O), In at 2.35 Å (7 O)", "moved_from_there_Å": 0.48, "initial-state_shift_in_r²SCAN_eV": 0.47, "of_which_the_change_from_the_perfect_film_eV": 1.29, "shift_with_the_hole_eV": {"r²SCAN": 0.53, "LAK": 0.58, "HSE06": 0.55}}, {"line": "Ga 2p of atom 16", "is": "the most changed metal within 4 Å", "neighbours": "O at 1.80, 1.86, 1.86 and 1.87 Å; nearest metal Ga at 3.11 Å", "from_the_defect_Å": 2.56, "in_the_perfect_film": "O at 1.83, 1.85, 1.91, 2.10 and 2.18 Å; nearest metal Ga at 3.00 Å", "moved_from_there_Å": 0.47, "initial-state_shift_in_r²SCAN_eV": 0.08, "of_which_the_change_from_the_perfect_film_eV": 0.42, "shift_with_the_hole_eV": {"r²SCAN": 0.09, "LAK": 0.08, "HSE06": 0.07}}], "other_atoms_within_4_Å": {"columns": "the atom (and its neighbours), its distance from the defect in Å, its initial-state shift in r²SCAN, and the change in that from the perfect film, in eV", "rows": ["In 2 (5 O, was 6 O) 2.60 0.24 0.28", "O 148 (InGa2) 2.71 0.73 0.42", "O 133 (Ga3) 2.79 -0.40 0.25", "Ga 18 (5 O) 2.81 0.23 0.27", "O 156 (InGaZn) 2.82 -0.34 0.19", "O 99 (Ga3) 2.88 0.16 0.52", "Ga 34 (4 O) 3.01 0.25 0.30", "O 93 (Ga2Zn) 3.08 0.58 0.25", "O 78 (InGa3) 3.14 0.17 0.19", "Ga 39 (4 O) 3.23 0.26 0.20", "O 88 (InGaZn) 3.28 -0.36 0.26", "Ga 25 (5 O) 3.30 -0.45 0.03", "O 118 (Ga3) 3.33 -0.27 0.14", "Ga 45 (4 O) 3.39 -0.30 0.22", "O 117 (InGaZn) 3.43 -0.07 0.35", "Ga 49 (5 O) 3.44 -0.20 0.16", "O 83 (In2Ga2, was InGa2) 3.45 0.09 0.40", "O 82 (InGa3) 3.46 1.07 0.57", "O 87 (InGa2) 3.83 0.29 -0.24", "Zn 64 (4 O) 3.89 0.36 0.18", "In 4 (5 O) 3.98 -0.33 0.03"]}, "initial-state_shifts_in_r²SCAN_of_the_cell's_101_O": {"mean_change_from_the_perfect_film_of_the_13_within_4_Å_eV": 0.35, "greatest_eV": {"here": 1.22, "at_the_same_sites_in_the_perfect_film": 1.21}, "number_over_+0.8_eV": {"here": 3, "at_the_same_sites_in_the_perfect_film": 3}}, "rough_addition_to_the_shifts_beside_the_defect_if_it_were_alone,_with_no_background_or_free_carriers,_as_a_point_charge_in_the_film's_calculated_static_permittivity_eV": 0.43, "mean_seconds_for_one_hole_on_16_vCPUs,_with_the_last_two_starting_from_r²SCAN's_orbitals": {"the start in PBEsol": 190, "r²SCAN": 348, "LAK": 395, "HSE06": 2692}, "run_times": ["r²SCAN ground state, with core levels and field gradients, in VASP, 2 runs (173 to 174 atoms): 490 to 821 s each on 16 vCPUs (AMD EPYC, Intel Xeon).", "single points with a core hole in r²SCAN, then LAK, then HSE06, in VASP, 2 runs (173 atoms): 2,991 to 4,264 s each on 16 vCPUs (AMD EPYC, Intel Xeon).", "LAK ground state, with core levels and field gradients, in VASP (173 atoms): 849 s on 16 vCPUs (AMD EPYC).", "HSE06 ground state, with core levels and field gradients, in VASP (173 atoms): 4,535 s on 16 vCPUs (AMD EPYC)."]}